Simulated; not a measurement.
{"molecule": "Mo(MeCp)(CO)2", "what": "The cross section and rate for the ionisation of dicarbonyl(methylcyclopentadienyl)molybdenum by electrons, with its polarisability, in the gas", "formula": "C8H7MoO2", "ligands": {"MeCp": "methylcyclopentadienyl", "CO": "carbonyl"}, "about": "Each species is calculated as one molecule in vacuum, in its lowest form found. Molecules are chosen to fill series, and some have never been made.", "series": ["The ions of M(MeCp)(CO)2, in the gas", "The ions of Mo(CO)2X, in the gas", "The ions of Mo(MeCp)(CO)ₙ, in the gas"], "method": {"structure": "The lowest form found of the neutral, a doublet, from starts that the learned potential OrbMol-v2 proposed. It was relaxed in ωB97X-D3(BJ), in PySCF.", "cross_section": "The binary-encounter-Bethe (BEB) model of Kim and Rudd (Phys. Rev. A 50, 3954), a formula with no fitted constant, on the binding and kinetic energies of Hartree–Fock orbitals from PySCF 2.15.1. Those are in def2-TZVP. The level with the largest share (67%) of the orbital that ωB97X-D3(BJ)'s ion lacks is moved to ωB97M-V's vertical ionisation energy, as is any that lies above that, and the others keep Hartree–Fock's energies, which are often too deep. The rates depend strongly on those levels, so they're rougher than the peak. It's the total over all the ions that a collision gives, but leaves out excitation followed by autoionisation. Orbitals of like energies are listed together. Atoms beyond Ne have that basis uncontracted, and SBKJC core potentials, after Huo and Kim (Chem. Phys. Lett. 319, 576). Ionisation from those cores is left out.", "on_G₀W₀'s_levels": "The same sum, on ωB97X-D3(BJ)'s orbitals in that basis, with their binding energies from PySCF's G₀W₀ (density-fitted, by analytic continuation), and with no level moved. Each estimates a band of the photoelectron spectrum, without spin–orbit coupling, though beyond about 20 eV a real band often breaks up into satellites. Levels that DFT puts deeper than 40 eV only keep DFT's energies, and are marked so. A level's make-up is Löwdin's, in the free atoms' orbitals. Each spin has levels of its own, which only roughly stand for the ion's multiplets.", "dipole_and_polarisability": "ωB97M-V without its VV10 term, in PySCF, with all electrons in x2c-TZVPPall and diffuse functions. The polarisability is the electronic part alone, from the dipole in small static fields."}, "checks_against_measurements": ["On 1 measured peak cross section of a transition metal's compound, BEB on Hartree–Fock's levels is off by 0.30 Å² (2.0%), but that is too few to judge. BEB on G₀W₀'s levels is off by 9.7%.", "The rates, and the cross sections away from the peak, aren't checked.", "On 23 measured first photoelectron bands of transition metals' compounds (mostly closed shells), G₀W₀ is off by a mean of 0.25 eV (2.6%) and at most 0.7 eV, which passes the limit of 5% that was set beforehand. Their deeper levels aren't checked.", "On 16 measured polarisabilities (of hydrides, halides, three metallocenes and OsO4), ωB97M-V is off by a mean of 0.31 Å³ (3.6%), which passes the limit of 6% that was set beforehand, as do its trends. It had no case like this one, so this counts as unchecked."], "doubts": ["Some of these results are doubtful; see the notes after them."], "vertical_ionisation_energy_eV": {"ωB97M-V": 6.98, "PBE0-D3(BJ)": 7.06, "r²SCAN-D4": 7.09, "B2GP-PLYP-D3(BJ)": 7.13}, "Hartree–Fock_orbitals_[binding_eV,kinetic_eV,electrons]": [[7.8, 44.8, 1], [8.2, 43.1, 1], [8.3, 39.6, 1, "moved to the ionisation energy"], [8.5, 46.5, 2], [9.7, 32.0, 2], [10.0, 35.6, 1], [10.3, 36.5, 1], [13.9, 35.0, 2], [14.0, 30.3, 2], [14.5, 38.6, 2], [15.2, 37.1, 3], [15.4, 34.9, 1], [15.8, 42.0, 2], [15.8, 48.9, 2], [15.9, 36.0, 2], [16.0, 30.8, 1], [16.1, 43.8, 1], [16.7, 49.8, 4], [16.8, 43.8, 1], [16.9, 50.5, 1], [17.4, 46.5, 2], [18.9, 31.0, 2], [20.1, 33.4, 2], [20.7, 39.0, 1], [20.7, 52.1, 2], [21.1, 64.7, 3], [24.9, 39.0, 2], [26.6, 41.0, 2], [28.1, 38.4, 2], [32.3, 38.9, 2], [39.8, 76.8, 4], [49.3, 49.4, 3], [50.4, 49.2, 3], [80.9, 32.6, 2], [306.8, 436.0, 16], [560.9, 794.4, 4]], "BEB_cross_section_Å²": {"8 eV": 0.157, "10 eV": 1.06, "12 eV": 2.46, "15 eV": 4.43, "20 eV": 8.81, "30 eV": 15.9, "50 eV": 22.1, "70 eV": 23.6, "100 eV": 23.3, "200 eV": 18.9, "500 eV": 11.3, "1000 eV": 6.89}, "its_peak": {"eV": 78, "Å²": 23.7}, "BEB_rate_coefficient_for_Maxwellian_electrons_m³_per_s": {"kT = 2 eV": {"value": 1.3e-15, "with_the_methods'_highest_and_lowest_ionisation_energies": [1.3e-15, 1.3e-15]}, "kT = 3 eV": {"value": 7.3e-15, "with_the_methods'_highest_and_lowest_ionisation_energies": [7.2e-15, 7.3e-15]}, "kT = 5 eV": {"value": 3.7e-14, "with_the_methods'_highest_and_lowest_ionisation_energies": [3.7e-14, 3.7e-14]}, "kT = 10 eV": {"value": 1.7e-13, "with_the_methods'_highest_and_lowest_ionisation_energies": [1.7e-13, 1.7e-13]}}, "on_G₀W₀'s_levels": {"G₀W₀_levels_[binding_eV,kinetic_eV,electrons,make-up]": [[7.0, 46.1, 2, "66% Mo 4d"], [7.4, 47.7, 2, "68% Mo 4d"], [7.6, 47.6, 1, "65% Mo 4d"], [9.4, 35.5, 2, "74% C 2p"], [9.7, 34.1, 2, "78% C 2p"], [12.8, 34.7, 4, "72% C 2p"], [13.2, 39.4, 2, "86% C 2p"], [13.5, 45.2, 2, "51% C 2p"], [14.0, 38.5, 2, "60% C 2p, 21% H 1s"], [14.1, 43.5, 4, "46% C 2p, 27% O 2p"], [14.5, 48.0, 5, "47% O 2p, 36% C 2p"], [14.6, 40.2, 1, "48% C 2p, 27% O 2p"], [14.6, 49.8, 1, "58% O 2p, 34% C 2p"], [14.7, 35.0, 1, "56% C 2p, 23% H 1s"], [14.9, 44.1, 2, "46% O 2p, 42% C 2p"], [15.0, 40.5, 2, "50% C 2p, 25% O 2p"], [17.1, 32.9, 2, "60% C 2p, 21% H 1s"], [17.6, 68.5, 2, "51% O 2p"], [17.9, 47.9, 2, "31% C 2p, 22% C 2s"], [18.0, 37.1, 1, "45% C 2p, 21% H 1s"], [18.0, 58.4, 1, "34% O 2p, 25% C 2s"], [18.4, 36.0, 2, "51% C 2p, 24% C 2s"], [21.8, 39.9, 2, "45% C 2s, 29% C 2p"], [22.8, 41.8, 2, "54% C 2s, 30% C 2p"], [24.2, 39.2, 2, "57% C 2s, 24% C 2p"], [27.2, 39.5, 2, "63% C 2s, 23% C 2p"], [33.2, 77.9, 4, "58% O 2s"], [44.4, 49.4, 5, "97% Mo 4p", "DFT's"], [44.9, 49.4, 1, "97% Mo 4p", "DFT's"], [71.5, 33.0, 2, "94% Mo 4s", "DFT's"], [280.7, 435.4, 16, "99% C 1s", "DFT's"], [524.1, 793.7, 4, "100% O 1s", "DFT's"]], "BEB_cross_section_Å²": {"8 eV": 0.399, "10 eV": 1.63, "12 eV": 3.17, "15 eV": 5.79, "20 eV": 11.5, "30 eV": 19.7, "50 eV": 26.3, "70 eV": 27.8, "100 eV": 27.1, "200 eV": 21.7, "500 eV": 12.8, "1000 eV": 7.81}, "its_peak": {"eV": 74, "Å²": 27.8}, "BEB_rate_coefficient_for_Maxwellian_electrons_m³_per_s": {"kT = 2 eV": 1.9e-15, "kT = 3 eV": 9.9e-15, "kT = 5 eV": 4.8e-14, "kT = 10 eV": 2.1e-13}, "agreement": "Its first level, at 6.97 eV, is within 1% of ωB97M-V's vertical ionisation energy without its spin–orbit shift. Its peak is 17% above that on Hartree–Fock's levels, and its rate at kT = 3 eV is 36% above theirs."}, "in_ωB97M-V": {"dipole_moment_D": 3.91, "mean_polarisability_Å³": 20.4}, "atoms_in_ωB97X-D3(BJ)_Å": "Mo 0.000 0.000 0.000; C 1.638 1.068 -1.095; C 1.827 1.375 0.294; C 1.792 2.747 0.905; C 2.150 0.160 0.960; C 2.176 -0.894 -0.004; C 1.874 -0.337 -1.274; H 1.446 1.795 -1.882; H 1.495 2.705 1.963; H 1.082 3.398 0.376; H 2.790 3.213 0.848; H 2.359 0.061 2.026; H 2.403 -1.941 0.199; H 1.844 -0.875 -2.221; C -1.200 -0.176 -1.544; O -1.840 -0.210 -2.504; C -1.207 1.494 0.401; O -1.840 2.445 0.577", "notes_on_the_results": {"doubts": ["In ωB97M-V, Mo(MeCp)(CO)2⁺ at the neutral's structure is a mixture of spins (⟨S²⟩ is 0.49, against 0.00 for a pure singlet), and no energy is corrected for that."]}, "run_times": ["ωB97X-D3(BJ) relaxations of a neutral species, with its vibrations, and its single points in four functionals and with spin–orbit coupling, and its ions at that structure, its Hartree–Fock orbitals and its dipole in small fields, in PySCF (18 atoms): 2,092 s on 16 vCPUs (AMD EPYC).", "ωB97X-D3(BJ) single points of a neutral and its cation, with the neutral's Hartree–Fock orbitals and G0W0 levels, in PySCF (18 atoms): 381 s on 16 vCPUs (AMD EPYC)."]}